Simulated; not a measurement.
{"formula": "Rb3KRu2O8", "space_group": "P-3m1", "property": "band gap", "method": {"name": "HSE06, without phonons or spin–orbit coupling", "program": "dft", "known_error": "In our one test on a magnet of a 4d or 5d metal HSE06's gap was about 2 eV wider than the measured one, and in 44 magnetic insulators of 3d metals it missed by 0.7 eV on average."}, "notes": ["Whether the gap is direct is judged in the zone of the magnetic cell, which is twice as large as the crystal's primitive cell and folds its bands.", "Excitations within a partly filled d shell can absorb light far below this gap.", "An atomic sphere holds only a third to three quarters of a 4d or 5d ion's spin.", "The remaining notes are on the crystal's structure and ground state.", "r²SCAN can choose the wrong magnetic order, or give one to a crystal that really has none."], "caution": "The crystal's structure or ground state is in some doubt; see the notes after the results.", "values": {"band_gap_eV": 2.63, "gap_type": "indirect", "least_direct_gap_eV": 2.68, "sizes_of_the_largest_moments_within_atomic_spheres_μB": {"Ru": 0.82, "O": 0.17}}, "structure": {"cell": {"a": 6.249, "c": 8.082}, "sites": [["Rb", "1a", 0, 0, 0], ["Rb", "2d", "1/3", "2/3", 0.3466], ["K", "1b", 0, 0, 0.5], ["Ru", "2d", "1/3", "2/3", 0.7971], ["O", "2d", "1/3", "2/3", 0.0129], ["O", "6i", 0.1823, 0.8177, 0.7102]], "relaxed_in": "r²SCAN", "starting_structure": "a calculated one from the Alexandria database"}, "ground_state": {"method": "r²SCAN", "program": "dft", "energy_above_hull_meV_per_atom": 8, "band_gap_eV": 1.3, "magnetic_order": "antiferromagnetic"}, "notes_on_the_results": {"notes": ["The remaining notes are on the crystal's structure and ground state.", "The ground state leaves out spin–orbit coupling, which is strong on Ru, and can change or remove the moments, and with them the order and any gap."]}, "run_times": {"this_property": ["HSE06 single point with band energies (28 atoms, 16 k-points, bands at 8 k-points, spin-polarised): 4.6 min on 16 vCPUs (Intel Xeon)."]}}